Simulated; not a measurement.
{"formula": "Ag3TiF9", "space_group": "Cc", "property": "relaxed structure and formation energy", "method": {"name": "r²SCAN", "program": "dft", "known_error": "On oxides and halides in our tests, it missed measured formation enthalpies by 0.07 eV per atom and volumes by 1% on average. Its competing phases and elements may have used any of our builds. Put on one zero, their energies agreed within 0.13 meV per atom in nine of ten, but about one magnetic run in fifty ended in another state."}, "notes": ["DFT took every step of the relaxation. No distortion of lower symmetry was looked for, except any that an order of spins or orbitals brings, so the crystal may be unstable against one.", "The hull is built from a list of measured and predicted phases of these elements, in the same method. Most of those were relaxed by a learned potential and then loosely by DFT, which in a few left the potential's cell as it was.", "In our tests the cohesive energies of 22 transition metals missed by 0.4 eV per atom on average, and a compound carries its elements' errors in proportion.", "A label such as Ag1 counts that element's sites, in the structure's order.", "The formation energy is relative to fcc Ag, ω-Ti (lower in r²SCAN than its usual form) and F₂ molecules.", "Our list of phases has no other structure of this formula, so none was compared.", "Its gap is called direct or indirect in the zone of the magnetic cell, which is twice as large as the crystal's primitive cell and folds its bands.", "r²SCAN can choose the wrong magnetic order, or give one to a crystal that really has none."], "caution": "Some of these results are doubtful; see the notes after them.", "structure": {"cell": {"a": 11.322, "b": 7.512, "c": 9.501, "beta": 99.29}, "sites": [["Ag", "4a", 0, 0.0818, 0], ["Ag", "4a", 0.173, 0.3026, 0.7084], ["Ag", "4a", 0.2908, 0.1881, 0.1042], ["Ti", "4a", -0.0017, 0.3552, 0.3079], ["F", "4a", 0.1358, 0.2399, 0.9422], ["F", "4a", 0.1484, 0.602, 0.7527], ["F", "4a", 0.0329, 0.111, 0.3326], ["F", "4a", 0.1919, -0.0367, 0.129], ["F", "4a", 0.3489, 0.1839, 0.8558], ["F", "4a", 0.3782, 0.4262, 0.08], ["F", "4a", 0.4497, 0.0943, 0.2606], ["F", "4a", 0.4339, 0.202, 0.614], ["F", "4a", 0.5602, 0.102, 0.9944]], "relaxed_in": "r²SCAN", "before_relaxation": {"source": "a calculated one from the Alexandria database", "space_group": "Cc", "cell": {"a": 12.403, "b": 7.68, "c": 10.502, "beta": 109.71}, "sites": [["Ag", "4a", 0, 0.1596, 0], ["Ag", "4a", 0.1647, 0.2334, 0.6118], ["Ag", "4a", 0.3088, 0.2084, 0.0225], ["Ti", "4a", 0.0209, 0.4722, 0.3042], ["F", "4a", 0.1064, 0.3677, 0.9432], ["F", "4a", 0.1134, 0.4761, 0.6963], ["F", "4a", 0.1247, 0.2948, 0.3939], ["F", "4a", 0.1876, 0.0332, 0.055], ["F", "4a", 0.2234, 0.1836, 0.8174], ["F", "4a", 0.4137, 0.4204, 0.0101], ["F", "4a", 0.424, 0.1754, 0.2298], ["F", "4a", 0.4321, 0.1749, 0.6667], ["F", "4a", 0.4366, 0.0638, 0.9154]]}}, "values": {"formation_energy_eV_per_atom": -2.179, "energy_above_hull_meV_per_atom": 33, "cohesive_energy_eV_per_atom": 3.81, "band_gap_eV": 0.38, "gap_is_direct": false, "least_direct_gap_eV": 0.4, "density_g_per_cm3": 4.52, "volume_Å3_per_atom": 15.34, "magnetic_order": "antiferromagnetic", "kind_of_order_is_decided_in_this_method": true, "net_moment_μB_per_formula_unit": 0.0, "dimensions_of_bonding": 3, "is_polar": true, "nearest_neighbours_Å": {"Ti–F": 1.83, "Ag–F": 2.05}, "neighbours": {"Ag1": "5 F at 2.05 to 2.48 Å", "Ag2": "6 F (5 at 2.16 to 2.41 and 1 at 2.77 Å) [1 more F at 3.31 Å]", "Ag3": "6 F (4 at 2.06 to 2.25 and 2 at 2.55 to 2.79 Å) [2 more F at 3.34 to 3.44 Å]", "Ti": "6 F at 1.83 to 1.92 Å [TiF₆ octahedron, angles 86 to 97°]", "F1": "3 Ag (1 at 2.09, 1 at 2.17 and 1 at 2.37 Å)", "F2 and F7": "1 Ti at 1.89 to 1.91 Å and 2 Ag (1 at 2.25 to 2.31 and 1 at 2.77 to 2.79 Å)", "F3, F8 and F9": "1 Ti at 1.83 to 1.92 Å and 1 Ag at 2.15 to 2.33 Å (Ti–F–Ag 123 to 150°)", "F4": "3 Ag (1 at 2.06, 1 at 2.16 and 1 at 2.48 Å, the nearest two 152° apart)", "F5": "1 Ti at 1.84 Å and 2 Ag at 2.41 and 2.55 Å", "F6": "2 Ag at 2.05 and 2.08 Å (154° apart)"}, "shortest_distances_of_other_pairs_Å": {"Ag–Ag": 3.38, "Ag–Ti": 3.47}, "lowest_mixture_of_other_formulas": [{"formula": "AgF2", "space_group": "Pbca", "share_of_atoms": 0.346, "formation_energy_eV_per_atom": -1.328, "structure_is_from": "the Materials Project"}, {"formula": "Ag2TiF6", "space_group": "P-31m", "share_of_atoms": 0.346, "formation_energy_eV_per_atom": -2.602, "structure_is_by_analogy": true}, {"formula": "AgTiF6", "space_group": "P-1", "share_of_atoms": 0.308, "formation_energy_eV_per_atom": -2.768, "structure_is_from": "the Materials Project"}], "energy_above_that_mixture_meV_per_atom": 33}, "notes_on_the_results": {"notes": ["The crystal's relaxation moved far from the starting structure.", "Through its 5 F, Ag1 shares an edge with 1 Ag, and corners with 3 Ag (Ag–F–Ag 112 to 154°) and 2 Ti. Through its 6 F, Ag2 shares edges with 1 Ag and 1 Ti, and corners with 5 Ag (Ag–F–Ag 111 to 152°) and 2 Ti. Through its 6 F, Ag3 shares edges with 2 Ag, and corners with 4 Ag (Ag–F–Ag 111 to 154°) and 3 Ti. Through its 6 F, Ti shares an edge with 1 Ag, and corners with 7 Ag.", "Started from a learned potential's guess instead, DFT ends with 16 of the 26 atoms over 0.15 Å from the places that are given, by up to 0.28 Å for F, in a cell that is strained by up to 5%, and with other spins. That is 83 meV higher for all 26 atoms together.", "Without a U, the gap in r²SCAN of a compound with moments on an open d shell can be several times too narrow."]}, "run_times": {"relaxation_and_ground_state": ["The learned potential PET-MAD, first guess at the structure, which DFT may not use (26 atoms): 26 s on 4 vCPUs (AMD EPYC).", "r²SCAN single point, 3 runs (26 atoms): from 19 s (48 k-points, light settings) to 43 s (24 k-points, spin-polarised) on 4 vCPUs (AMD EPYC), summing to 84 s.", "r²SCAN single point, 28 runs: from 13 s (26 atoms, 48 k-points, spin-polarised, light settings) to 49 s (52 atoms, 32 k-points, spin-polarised, light settings) on 16 vCPUs (AMD EPYC), summing to 14 min.", "r²SCAN relaxation, 4 runs (26 atoms): from 19 s (30 k-points, spin-polarised, 2 steps) to 2.8 min (24 k-points, spin-polarised, 35 steps) on 16 vCPUs (AMD EPYC), summing to 4.1 min.", "r²SCAN single point with band energies, 2 runs (52 atoms, 54 k-points, spin-polarised): 92 s (bands at 30 k-points) and 2.7 min (bands at 85 k-points) on 16 vCPUs (AMD EPYC).", "Together these used 6.2 vCPU-hours."]}}